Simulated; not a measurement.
{"formula": "(NH4)2PO3F·H2O", "space_group": "P2_1/c", "property": "Bader charges", "method": {"name": "r²SCAN+rVV10, with Bader's analysis of the density", "program": "our DFT code", "known_error": "In our tests on over 100 crystals, our DFT code's and VASP's mean charges of an element differed by 0.01 e in the median, and by about 0.3 e at most, in perchlorates, where our DFT code's match a calculation with all the electrons."}, "notes": ["Sites are numbered by element in the order of the structure's list, and are given only where an element's atoms differ by 0.05 e or more.", "A Bader charge is not an oxidation state: in a salt it's usually smaller, and in an alloy it also counts how the atoms share the space.", "Our own script averages the atoms' charges, and gives any maximum of the density on a bond between two like atoms of a non-metal or metalloid to those atoms.", "The remaining notes are on the crystal's structure and ground state.", "In a crystal of molecules, the gap in r²SCAN+rVV10 was typically 35 to 45% narrower than by G₀W₀ in our tests."], "structure": {"cell": {"a": 6.194, "b": 8.169, "c": 12.647, "beta": 99.34}, "sites": [["N", "4e", 0.1795, 0.1823, 0.3551], ["N", "4e", 0.214, 0.6796, 0.402], ["H", "4e", 0.0558, 0.7154, 0.4072], ["H", "4e", 0.0412, 0.1119, 0.3305], ["H", "4e", 0.1734, 0.2115, 0.8101], ["H", "4e", 0.1931, 0.2091, 0.4362], ["H", "4e", 0.2129, 0.5893, 0.345], ["H", "4e", 0.2878, 0.6378, 0.4768], ["H", "4e", 0.3014, 0.7222, 0.8787], ["H", "4e", 0.335, 0.0681, 0.0941], ["H", "4e", 0.3098, 0.1088, 0.3433], ["H", "4e", 0.399, 0.5693, 0.6778], ["P", "4e", 0.2984, 0.0803, 0.6379], ["O", "4e", 0.157, 0.0362, 0.7209], ["O", "4e", 0.2233, 0.2342, 0.5755], ["O", "4e", 0.3837, 0.546, 0.6011], ["O", "4e", 0.4582, 0.5732, 0.8217], ["F", "4e", 0.2538, 0.5626, 0.0509]], "relaxed_in": "r²SCAN+rVV10", "starting_structure": "a measured one from the Crystallography Open Database"}, "values": {"mean_charges_e": {"N": -1.23, "H": 0.53, "P": 3.87, "O": -1.48, "F": -0.85}, "charges_of_unlike_sites_e": {"H1": 0.5, "H2": 0.51, "H3": 0.5, "H4": 0.52, "H5": 0.5, "H6": 0.53, "H7": 0.52, "H8": 0.63, "H9": 0.51, "H10": 0.62, "O1": -1.55, "O2": -1.54, "O3": -1.27, "O4": -1.54}, "mean_basin_volumes_Å3": {"N": 16.8, "H": 2.4, "P": 3.0, "O": 18.5, "F": 16.5}}, "ground_state": {"method": "r²SCAN+rVV10", "program": "our DFT code", "energy_above_hull_meV_per_atom": 11, "magnetic_order": "none"}, "notes_on_the_results": {"notes": ["The basins leave out 5% of the cell, where the density is under 0.001 electrons per bohr³."]}, "run_times": {"this_property": ["Our DFT code, r²SCAN+rVV10 single point with Bader charges (72 atoms, 72 k-points): 39 s on 16 vCPUs (Intel Xeon)."]}}